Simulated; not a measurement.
{"formula": "CdS2", "space_group": "Pa-3", "property": "infrared spectrum", "method": {"name": "r²SCAN, from the harmonic vibrations at Γ and the Born charges", "program": "dft", "known_error": "In our tests of r²SCAN on 200 measured infrared and Raman lines of 41 crystals, half of the frequencies were within 1.6% and nine in ten within 7%, soft ones worst, but no intensity was compared with a measurement."}, "notes": ["By symmetry, the optical modes are Ag + Eg + 3Tg, seen in Raman spectra alone; 5Tu, seen in infrared spectra alone; and 2Au + 2Eu, seen in neither.", "Only a few kinds of bond are examined in naming a mode's motion, so it may also stretch others.", "The lines are at their harmonic, transverse frequencies. Stability away from Γ wasn't calculated. Intensities are areas, averaged over directions and for a mole of the formula as it's written. A relative one has the largest as 100, and is null where symmetry forbids the line. Only the main shares of the kinetic energy are given.", "The remaining notes are on the crystal's structure and ground state.", "The gap in r²SCAN is typically 20 to 30% too narrow, by our tests."], "structure": {"cell": {"a": 6.346}, "sites": [["Cd", "4a", 0, 0, 0], ["S", "8c", 0.4054, 0.4054, 0.4054]], "relaxed_in": "r²SCAN", "starting_structure": "a calculated one from the Materials Project"}, "values": {"infrared_active_lines": 5, "strongest_line_cm-1": 145, "its_intensity_km_per_mol": 366, "total_intensity_km_per_mol": 554, "highest_polar_longitudinal_frequency_cm-1": 240, "lines": [{"frequency_cm-1": 54, "symmetry": "Tu", "relative_intensity": 0, "raman_active": false, "kinetic_energy": "Cd 89%"}, {"frequency_cm-1": 57, "symmetry": "Eu", "relative_intensity": null, "raman_active": false, "kinetic_energy": "Cd 87%"}, {"frequency_cm-1": 76, "symmetry": "Au", "relative_intensity": null, "raman_active": false, "kinetic_energy": "Cd 81%, S 19%"}, {"frequency_cm-1": 87, "symmetry": "Tu", "relative_intensity": 4, "raman_active": false, "kinetic_energy": "Cd 82%, S 18%"}, {"frequency_cm-1": 145, "symmetry": "Tu", "relative_intensity": 100, "raman_active": false, "kinetic_energy": "S 56%, Cd 44%", "motion": "shifts S₂ groups"}, {"frequency_cm-1": 158, "symmetry": "Au", "relative_intensity": null, "raman_active": false, "kinetic_energy": "S 81%, Cd 19%", "motion": "shifts S₂ groups"}, {"frequency_cm-1": 190, "symmetry": "Tu", "relative_intensity": 36, "raman_active": false, "kinetic_energy": "S 86%", "motion": "shifts S₂ groups"}, {"frequency_cm-1": 207, "symmetry": "Eu", "relative_intensity": null, "raman_active": false, "kinetic_energy": "S 87%", "motion": "shifts S₂ groups"}, {"frequency_cm-1": 216, "symmetry": "Tg", "relative_intensity": null, "raman_active": true, "kinetic_energy": "S 100%", "motion": "turns S₂ groups"}, {"frequency_cm-1": 231, "symmetry": "Tu", "relative_intensity": 11, "raman_active": false, "kinetic_energy": "S 92%", "motion": "shifts S₂ groups"}, {"frequency_cm-1": 239, "symmetry": "Eg", "relative_intensity": null, "raman_active": true, "kinetic_energy": "S 100%", "motion": "turns S₂ groups"}, {"frequency_cm-1": 246, "symmetry": "Tg", "relative_intensity": null, "raman_active": true, "kinetic_energy": "S 100%", "motion": "turns S₂ groups"}, {"frequency_cm-1": 495, "symmetry": "Tg", "relative_intensity": null, "raman_active": true, "kinetic_energy": "S 100%", "motion": "stretches S–S"}, {"frequency_cm-1": 498, "symmetry": "Ag", "relative_intensity": null, "raman_active": true, "kinetic_energy": "S 100%", "motion": "stretches S–S"}]}, "ground_state": {"method": "r²SCAN", "program": "dft", "energy_above_hull_meV_per_atom": 51, "magnetic_order": "none"}, "notes_on_the_results": {"notes": ["The Born charges, as means over directions and each element's atoms, are 2.72 for Cd and −1.36 for S. A line's dipole needn't follow from the mean Born charges, since their principal values run from −1.60 to −0.87 for S. A flat surface's strongest phonon polariton, at which the permittivity is −1, lies at 209 cm⁻¹, and most of its motion is that of lines of higher frequency than the one at 145 cm⁻¹."]}, "run_times": {"this_property": ["r²SCAN DFPT Γ-point phonons, permittivity and Born charges with their ground state (12 atoms, 54 k-points, further k-points of its own for the field's response): 17 s on 16 vCPUs (AMD EPYC)."]}}